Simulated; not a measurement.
{"formula": "K2InPu3O12", "space_group": "C2", "property": "refractive index and optical absorption", "method": {"name": "r²SCAN by independent particles, moved to HSE06's gap, without excitons, local fields, phonons or spin–orbit coupling", "program": "dft", "known_error": "We have no test on magnets, and in our tests on 54 other crystals with direct gaps over 1.2 eV, it missed the refractive index measured below the gap by 3% on average."}, "notes": ["Spin–orbit coupling, which is left out, splits a partly filled f shell, and may change the gap and this spectrum markedly.", "The onsets share the error of HSE06's gap. We have no test on such magnets, and in our tests on four magnetic dioxides of actinides HSE06 missed the measured gap by 0.3 eV on average.", "Coordinates of k are in the reciprocal axes of the conventional cell.", "The remaining notes are on the crystal's structure and ground state.", "The crystal's structure is within 0.1 Å of space group C2/m.", "A partly filled 5f shell has several states in r²SCAN, and a calculation can end in one that is up to 0.1 eV per atom above the lowest, with another gap and another ranking of the magnetic orders. An order of the 5f electrons can distort a crystal far more here than it really does: in our tests it strained a cubic one by 3.5%.", "r²SCAN puts the filled 5f levels of plutonium too high and the empty ones too low, so the real gap may be much wider than r²SCAN's, as it was by 1.5 to 2 eV in our tests of three dioxides.", "With spin–orbit coupling a gap in r²SCAN is usually too narrow, so it needn't be nearer the real one than the gap without.", "r²SCAN can choose the wrong magnetic order, or give one to a crystal that really has none."], "caution": "Some of these results are doubtful; see the notes after them.", "structure": {"cell": {"a": 12.818, "b": 7.925, "c": 7.582, "beta": 121.88}, "sites": [["K", "4c", 0.1728, 0, 0.3549], ["In", "2a", 0, 0.4975, 0], ["Pu", "2b", 0, 0.4973, 0.5], ["Pu", "4c", 0.25, 0.2475, 0.9999], ["O", "4c", 0.0675, 0.4973, 0.3199], ["O", "4c", 0.124, 0.3198, 0.675], ["O", "4c", 0.1241, 0.6747, 0.6752], ["O", "4c", 0.1319, 0.2984, 0.0692], ["O", "4c", 0.1319, 0.6966, 0.0694], ["O", "4c", 0.1879, 0.9975, 0.9402]], "relaxed_in": "r²SCAN", "starting_structure": "a calculated one from the Alexandria database"}, "values": {"refractive_index_at_long_wavelengths": 2.15, "electronic_permittivity": 4.62, "refractive_index_at_589_nm": 2.55, "refractive_index_at_589_nm_by_polarisation": {"at 28° from a": 2.18, "at 60° from c": 2.39, "along b": 3.02}, "birefringence_at_long_wavelengths": 0.206, "birefringence_at_589_nm": 0.841, "abbe_number": null, "onset_of_direct_absorption_at_1_per_μm_eV": 2.18, "onset_above_band_gap_eV": 0.0, "onset_of_direct_absorption_at_10_per_μm_eV": 2.25, "direct_absorption_at_589_nm_per_μm": 0, "efficiency_of_an_ideal_solar_cell_0.5_μm_thick_by_direct_absorption_percent": 18.9}, "ground_state": {"method": "r²SCAN", "program": "dft", "energy_above_hull_meV_per_atom": 120, "magnetic_order": "ferromagnetic", "kind_of_order_is_decided_in_this_method": false}, "notes_on_the_results": {"notes": ["Every transition is moved up by 1.29 eV, which makes the least direct gap 2.18 eV, as in HSE06. That is also its band gap.", "The transition across r²SCAN's least direct gap, at the zone-boundary point k = (1, 0, −0.5), is forbidden or nearly so: its Kane energy 2|p|²/m is under 0.01 eV. No transition at that point up to 3.0 eV higher has a mean Kane energy of 1 eV. But absorption is strong just above that gap, so the transition across the least direct gap doesn't describe the edge.", "Some polarisation reaches 1 per μm at 2.18 eV, and at 3.12 eV all of them do, a spread of 0.95 eV. The first polarisation lies along b and the last at 18° from a, 90° apart.", "Up to 9 eV, the mean ε₂, smoothed by 0.1 eV, has peaks of 2.9 at 2.4 eV, 4.0 at 3.9 eV and 4.5 at 7.1 eV.", "The mean index doesn't rise from 656 nm to 486, where it is 2.37 and 2.04, so it has no Abbe number.", "Sunlight (AM1.5G) offers 11.0 mA/cm² above the band gap of 2.18 eV, of which a film 500 nm thick on a mirror, with no reflection at its front, absorbs 10.9. With only the radiative loss of a perfect absorber with that gap, a film's efficiency would be 18.9%. That is as uncertain as the absorption near the edge.", "The shift exceeds the gap that it corrects, so the strength of the absorption near the edge is uncertain. Where that absorption is strong, the index is uncertain too, even at long wavelengths. In a magnet one shift for all transitions is crude, and those within an ion's own shell, which colour many such crystals, are missing. With Pu, spin–orbit coupling could lower the edge by anything from almost nothing to about 1.2 eV, and no value from this spectrum is corrected for that. If p, d or f levels of Pu form a band edge, spin–orbit coupling mixes them, which can brighten a weak or forbidden transition, though not one that parity forbids, and can shrink the spread between polarisations. r²SCAN misplaces the f levels of Pu, so the transitions from or to them are unreliable.", "The remaining notes are on the crystal's structure and ground state.", "The crystal's relaxation began in space group R-3m with 18 atoms in the primitive cell, and didn't keep that symmetry.", "The ground state's moments on plutonium are the spins alone, without the orbital moments that spin–orbit coupling brings. The real moments on plutonium, and their order, may be quite different, or they may vanish.", "The magnetic order is undecided, since an order that lay near or below parallel spins in rougher runs has no final run on this structure."]}, "run_times": {"this_property": ["HSE06 single point with band energies, 2 runs (18 atoms, 3×3×3 k-mesh, bands at 8 k-points, spin-polarised): 9.6 to 11 min each on 16 vCPUs (Intel Xeon).", "PBEsol+U single point, 2 runs (18 atoms, 2×2×2 k-mesh, spin-polarised): 37 to 44 s each on 4 vCPUs (Intel Xeon).", "PBEsol+U search for the lowest filling of the orbitals (18 atoms, 2×2×2 k-mesh, spin-polarised, light settings): 2.2 min on 4 vCPUs (Intel Xeon).", "r²SCAN single point with independent-particle optics, 2 runs (18 atoms, 5×5×5 k-mesh, spin-polarised): 2.1 min (1 k-point for the optics, 61 empty bands) and 20 min (101 empty bands, k·p interpolation between the k-points) on 16 vCPUs (Intel Xeon).", "Together these used 12 vCPU-hours."]}}